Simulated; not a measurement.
{"formula": "BaV2O6", "space_group": "C2/m", "property": "Seebeck coefficient against doping and temperature", "of": {"carriers": "holes"}, "method": {"name": "Boltzmann equation at a constant relaxation time, on r²SCAN's bands with spin–orbit coupling", "program": "The DFT code and BoltzTraP2 26.3.1", "known_error": "In our only tests with gaps over 1 eV in r²SCAN, on three oxides and TiCoSb, whose gaps reach 2.2 eV, it fell short of all 14 measured coefficients, typically by a third."}, "notes": ["BoltzTraP2 interpolated the bands from 169 k-points that symmetry leaves distinct, and misses further points near the edges by about 2 meV.", "Each mass is that of one parabolic band with as many holes and the same conductivity or Seebeck coefficient.", "The values without an axis are for grains of all orientations side by side. In so low a symmetry the axes are the conductivity's principal ones, which are found anew at each doping and temperature.", "While one sign of carrier conducts, the coefficient depends on how the relaxation time changes with energy, and not on its length. The second set of values has scattering in proportion to the density of states, which in doped crystals missed measurements by more, nearly always falling short, and sometimes had the wrong sign.", "Doping only moves the Fermi level in the static crystal's bands, which is crude at 10²¹ per cm³. Phonon drag and polarons are left out, and whether the crystal can be so doped or so heated isn't calculated.", "The remaining notes are on the crystal's structure and ground state.", "In our tests on thirteen oxides of pentavalent V, the gap in r²SCAN was from 13% narrower than the measured one to 30% wider, and more often wider."], "caution": "Some of these results are doubtful; see the notes after them.", "values": {"net_doping_per_cm3": [1e+18, 1e+19, 1e+20, 1e+21], "seebeck_coefficient_microvolt_per_K": {"300 K": [824, 626, 428, 230], "600 K": [872, 674, 476, 277], "900 K": [895, 697, 499, 300]}, "seebeck_coefficient_with_scattering_by_density_of_states_microvolt_per_K": {"300 K": [812, 614, 416, 222], "600 K": [888, 690, 492, 295], "900 K": [926, 728, 530, 332]}, "seebeck_coefficient_by_axis_microvolt_per_K": {"best conducting": {"300 K": [813, 614, 416, 218], "600 K": [885, 686, 488, 288], "900 K": [899, 700, 502, 302]}, "second": {"300 K": [848, 649, 451, 253], "600 K": [863, 664, 466, 267], "900 K": [890, 692, 494, 295]}, "third": {"300 K": [809, 611, 412, 214], "600 K": [867, 669, 470, 272], "900 K": [899, 701, 502, 304]}}, "conductivity_over_relaxation_time_1e18_per_ohm_m_s": {"300 K": [0.0028, 0.028, 0.28, 2.7], "600 K": [0.0021, 0.021, 0.21, 2.0], "900 K": [0.0017, 0.017, 0.17, 1.7]}, "conductivity_over_relaxation_time_by_axis_1e18_per_ohm_m_s": {"best conducting": {"300 K": [0.0038, 0.038, 0.38, 3.5], "600 K": [0.0026, 0.026, 0.26, 2.6], "900 K": [0.0023, 0.023, 0.22, 2.2]}, "second": {"300 K": [0.003, 0.03, 0.3, 3.0], "600 K": [0.0026, 0.026, 0.26, 2.5], "900 K": [0.0021, 0.021, 0.21, 2.0]}, "third": {"300 K": [0.0016, 0.016, 0.16, 1.5], "600 K": [0.0011, 0.011, 0.11, 1.1], "900 K": [0.00091, 0.0091, 0.091, 0.89]}}, "fermi_level_below_the_valence_band_top_eV": {"300 K": [-0.2, -0.14, -0.08, -0.02], "600 K": [-0.44, -0.32, -0.2, -0.08], "900 K": [-0.69, -0.51, -0.33, -0.15]}, "conductivity_mass_in_electron_masses": {"300 K": [10, 10, 10, 11], "600 K": [13, 13, 13, 14], "900 K": [16, 16, 16, 17]}, "seebeck_mass_in_electron_masses": {"300 K": [13, 13, 13, 12], "600 K": [9.4, 9.4, 9.4, 9.1], "900 K": [7.5, 7.5, 7.5, 7.3]}, "highest_power_factor_over_relaxation_time_1e10_W_per_m_K2_s": {"300 K": 14, "600 K": 16, "900 K": 15}, "doping_at_that_power_factor_per_cm3": {"300 K": 1e+21, "600 K": 1e+21, "900 K": 1e+21}, "seebeck_coefficient_at_that_power_factor_microvolt_per_K": {"300 K": 230, "600 K": 277, "900 K": 300}, "gap_of_these_bands_eV": 3.26}, "structure": {"cell": {"a": 11.027, "b": 3.754, "c": 7.477, "beta": 102.52}, "sites": [["Ba", "2a", 0, 0, 0], ["V", "4i", 0.2341, 0, 0.6564], ["O", "4i", 0.0984, 0, 0.7062], ["O", "4i", 0.2485, 0, 0.4015], ["O", "4i", 0.3436, 0, 0.8507]], "relaxed_in": "r²SCAN", "starting_structure": "a guess, made by putting other elements into another crystal's structure, and relaxing or resizing it with learned potentials"}, "ground_state": {"method": "r²SCAN", "program": "dft", "energy_above_hull_meV_per_atom": 72, "magnetic_order": "none"}, "notes_on_the_results": {"notes": ["The holes are so heavy that they may hop rather than move in bands, which the calculation assumes.", "The bands have a gap of 3.26 eV, against a gap of 3.26 eV without spin–orbit coupling.", "Within 0.3 eV of their top, the valence bands have maxima at the zone-boundary point k = (0.5, 0.5, −0.5) (one valley) and at a point near k = (0, 0.31, 0) (2 valleys, 0.05 eV lower). Here k is in the reciprocal axes of the conventional cell. Valleys with a barrier of under 15 meV between them count as one.", "The highest power factor is sought among the dopings of 10¹⁷ to 10²¹ per cm³ that give the coefficient the carriers' own sign, and leave the Fermi level within 0.5 eV of the gap. At 300, 600 and 900 K it is still rising at one of those limits.", "The remaining notes are on the crystal's structure and ground state.", "The crystal lies 72 meV per atom above another structure of this formula, one from the Materials Project in space group C222."]}, "run_times": {"this_property": ["r²SCAN+SOC single point with band energies, 2 runs (9 atoms, 60 k-points): 13 s (bands at 82 k-points) and 22 s (bands at 123 k-points) on 16 vCPUs (AMD EPYC).", "BoltzTraP2, band interpolation and Boltzmann transport (9 atoms, 10 bands, 169 irreducible k-points): 6 s on 4 vCPUs (AMD EPYC).", "BoltzTraP2, band interpolation and search for valleys (9 atoms, 10 bands, 169 irreducible k-points): 3 s on 4 vCPUs (AMD EPYC).", "Together these used 9.9 vCPU-minutes."]}}